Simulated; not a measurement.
{"film": "amorphous In–Ga–Zn oxide (In:Ga:Zn = 1:4:1)", "defect": "one H in an oxygen vacancy", "method": "Plane-wave PAW DFT in VASP 6.6.1, with the potentials In_d, Ga_d_GW, Zn, O and H, at 450 eV, in a periodic amorphous cell of about 72 metal atoms, made self-consistent at the one k-point (¼, ¼, ¼). Each run begins with a rough one in PBEsol, which in a charged cell gives a BRMIX warning, as it starts from neutral atoms. Every run is a single point at a structure that r²SCAN relaxed in our DFT code, in a cell that a learned potential had quenched. A defect's structure is a minimum from a search about one site. It needn't be the lowest there, nor its charge the stable one. The cell has one defect for about 100 O, and a uniform background cancels any charge. Its O are matched to the perfect film's by the least movement, which also names any vacant site, and a distance from the defect is from the nearest of that site and its H. r²SCAN and LAK are meta-GGAs, and HSE06 is a screened hybrid. A quadrupole coupling, as NMR sees it, is C_Q = eQV_zz/h, where V_zz is the largest principal value in size of the electric field gradient at the nucleus, with the atoms at rest and no spin. η is that tensor's asymmetry, from 0 to 1, and near 1 the sign of C_Q means little. Q is 2.85783 for ²H, −25.58 for ¹⁷O, 772 for ¹¹⁵In, 107 for ⁷¹Ga and 122 for ⁶⁷Zn, in mb (Pyykkö, Mol. Phys. 116, 1328, 2018), the last good to 8%. The cores are frozen, so their polarisation is left out. The atoms described are any H, any hydroxyl's O, the nearest metal to any H on metal and, where electrons are trapped, the nearby metal or pair of metals whose spheres gain most s electrons in r²SCAN. Beside an H, those must also match the metals that hold the electrons in our DFT code. If that leaves no O or no metal, the most changed one is added, which is that within 4 Å whose 1s level the defect moves most, up or down. In, Ga and Zn count as bonded to O within 2.65, 2.35 and 2.5 Å, and to H within 2.45, 2.2 and 2.25, and H to O within 1.3.", "film's_making": "The film is modelled by 8 cubic, periodic and stoichiometric cells of 174 atoms, with no surface and no hydrogen of their own. A learned potential cooled each from a melt, at 10 K/ps from 1,900 to 700 K, at no pressure. r²SCAN relaxed the cells to zero pressure, though a cube keeps a shear stress of about 1 GPa, and aged them: it put a vacancy (neutral, and +2) or a proton at each O, or a hydride beside each metal atom, relaxed, undid that and relaxed again, and kept any form that was over 0.04 eV lower with no O–O or metal–metal bond. A wider search can still find lower ones. A sputtered or ALD film isn't made so, and its structure may differ.", "known_errors": "Against PySCF's r²SCAN with all electrons in 11 small molecules, the gradients at In, Ga and Zn were on average 10 to 12% too small with the usual potentials, and 2 to 4% with semicore ones, which free the next s and p shells. With either they were about 4% too small at O, and 3% too large at H. In four cells of amorphous InGaZnO₄, semicore potentials raised In's by 10%, Ga's by 9% and Zn's by 4%. No value here is corrected for that. In five defects' cells with the usual potentials, a cutoff of 600 eV or four k-points moved an element's in r²SCAN by under 1% on average. No larger cell was tried, and no second code has repeated a film.", "lab_check": "Against seven measured couplings of Zn, Ga and O in crystalline oxides and hydroxides, r²SCAN's median miss was 20%, which misses our bar of 15%, LAK's 20% and HSE06's 18%. r²SCAN's were 20 to 26% too small at three Ga, 43% at the one Zn, and up to 17% too large at three O. With semicore potentials, which we tried afterwards, its median miss was 18%. We found none at In or H, or in a film.", "series": "Quadrupole couplings: single H atoms in oxygen vacancies in amorphous In–Ga–Zn oxide (In:Ga:Zn = 1:4:1)", "cell": {"name": "cell 6, site 145, from a later search", "atoms_with_no_defect": "In12 Ga48 Zn12 O102", "side_Å": 13.08, "film's_density_g/cm³": 5.53}, "charge": "−1", "hydrogen_is": "H on metal", "metals_about_the_vacant_site_in_the_perfect_film": "Ga3", "atoms_within_4_Å_of_the_defect_or_described_below,_by_their_numbers_in_this_cell,_xyz_in_Å": "the vacant site: -0.71 0.56 -1.10; H 173: 0.00 0.00 0.00; Ga 42: -0.81 -1.10 -0.68; Ga 21: -2.11 1.28 -1.62; Ga 35: 0.14 1.40 -2.34; O 164: -2.36 -0.61 -1.66; O 137: -2.09 2.46 -0.10; O 172: 1.10 -1.90 1.61; O 106: 0.39 -2.27 -1.62; O 115: 2.67 0.86 -0.50; O 85: 0.33 0.43 2.86; O 117: -2.67 0.07 1.19; O 168: -1.52 -2.52 0.33; O 95: 1.11 2.88 -1.76; O 83: 1.04 0.28 -3.59; O 123: -0.42 2.58 -3.84; In 9: 0.76 -3.35 0.21; O 163: -3.32 2.07 -2.78; Ga 23: 2.31 2.62 -0.40; Ga 32: -2.61 1.82 1.60; Ga 57: 1.65 1.67 2.67; O 86: 1.73 2.96 1.37; Ga 54: -2.84 -1.68 1.69; In 2: 2.94 -1.24 2.11; In 8: 0.24 -1.58 3.53; Ga 19: -3.71 -1.60 -2.46", "about_this_form": ["Its H is bonded as at charge +1, and metals nearby trap the two further electrons. Except in Ga-rich films with no In, such forms nearly always lie over their site's form at +1 in HSE06, even with the Fermi level at the conduction edge."], "nuclei": [{"nucleus": "²H of atom 173", "is": "an H on metal", "neighbours_(and_how_many_O_each_metal_has)": "Ga at 1.53 Å (3 O); nearest O at 2.72 and 2.82 Å", "C_Q_MHz": {"r²SCAN": 0.084, "LAK": 0.087, "HSE06": 0.084}, "η": {"r²SCAN": 0.02, "LAK": 0.02, "HSE06": 0.02}}, {"nucleus": "¹⁷O of atom 117", "is": "the most changed O within 4 Å", "neighbours_(and_how_many_O_each_metal_has)": "Ga at 1.80 Å (4 O), Ga at 1.83 Å (5 O)", "from_the_defect_Å": 2.92, "in_the_perfect_film": "Ga at 1.87 Å (4 O), Ga at 1.89 Å (5 O), Ga at 2.14 Å (6 O)", "moved_from_there_Å": 0.29, "in_the_perfect_film_in_r²SCAN": {"C_Q_MHz": 6.4, "η": 0.75}, "C_Q_MHz": {"r²SCAN": -7.5, "LAK": -7.12, "HSE06": -7.76}, "η": {"r²SCAN": 0.18, "LAK": 0.16, "HSE06": 0.18}}, {"nucleus": "⁷¹Ga of atom 42", "is": "the nearest metal to an H on metal", "neighbours": "O at 1.88, 1.89 and 1.93 Å; H at 1.53 Å; nearest metal Ga at 2.87 Å", "from_the_defect_Å": 1.53, "in_the_perfect_film": "O at 1.82, 1.85, 1.88 and 1.88 Å; nearest metal Zn at 2.81 Å", "moved_from_there_Å": 0.56, "in_the_perfect_film_in_r²SCAN": {"C_Q_MHz": 31.6, "η": 0.46}, "C_Q_MHz": {"r²SCAN": -35.1, "LAK": -35.1, "HSE06": -35.9}, "η": {"r²SCAN": 0.26, "LAK": 0.26, "HSE06": 0.27}}, {"nucleus": "⁷¹Ga of atom 21", "is": "a metal with a share of the trapped electrons", "neighbours": "O at 1.85, 1.91 and 1.92 Å; nearest metal Ga at 2.37 Å", "from_the_defect_Å": 1.66, "in_the_perfect_film": "O at 1.91, 1.94, 1.94, 2.03, 2.14 and 2.19 Å; nearest metal Ga at 2.82 Å", "moved_from_there_Å": 0.85, "s_electrons_gained_in_r²SCAN": 0.16, "in_the_perfect_film_in_r²SCAN": {"C_Q_MHz": 17.9, "η": 0.63}, "C_Q_MHz": {"r²SCAN": -18.6, "LAK": -19.6, "HSE06": -19.6}, "η": {"r²SCAN": 0.91, "LAK": 0.85, "HSE06": 0.87}}, {"nucleus": "⁷¹Ga of atom 35", "is": "a metal with a share of the trapped electrons", "neighbours": "O at 1.86, 1.90 and 1.98 Å; nearest metal Ga at 2.37 Å", "from_the_defect_Å": 1.72, "in_the_perfect_film": "O at 1.80, 1.85, 1.88 and 1.98 Å; nearest metal Ga at 2.89 Å", "moved_from_there_Å": 0.45, "s_electrons_gained_in_r²SCAN": 0.16, "in_the_perfect_film_in_r²SCAN": {"C_Q_MHz": 28.5, "η": 0.27}, "C_Q_MHz": {"r²SCAN": -30.6, "LAK": -32.2, "HSE06": -32.1}, "η": {"r²SCAN": 0.9, "LAK": 0.87, "HSE06": 0.9}}], "other_atoms_within_4_Å": {"columns": "the atom (and its neighbours), its distance from the defect in Å, C_Q in MHz in the perfect film in r²SCAN, the same here in r²SCAN, LAK and HSE06, and η here in r²SCAN", "rows": ["O 164 (Ga3) 2.10 5.68 6.26 5.89 6.48 0.47", "O 137 (InGa2) 2.55 6.26 6.43 6.00 6.67 0.25", "O 172 (In3) 2.72 5.39 5.84 5.48 6.07 0.28", "O 106 (In2Ga) 2.82 5.09 5.13 4.82 5.30 0.62", "O 115 (Ga2) 2.85 -4.80 -5.91 -5.49 -6.18 0.38", "O 85 (InGaZn) 2.91 -4.36 -4.58 -4.36 -4.73 0.96", "O 168 (InGa2Zn) 2.96 2.19 2.29 2.19 2.35 0.72", "O 95 (Ga3) 3.02 4.03 4.33 4.01 4.54 0.49", "O 83 (Ga3) 3.06 5.05 -4.96 4.67 -5.16 0.99", "O 123 (Ga3) 3.41 3.82 -4.29 -4.09 -4.46 0.56", "In 9 (6 O) 3.44 -167 199 199 209 0.62", "O 163 (InGa2) 3.44 5.03 5.14 4.84 5.29 0.31", "Ga 23 (4 O) 3.52 -14.9 20.6 20.7 21.4 0.29", "Ga 32 (4 O) 3.54 -18.9 -20.7 -20.8 -21.9 0.23", "Ga 57 (4 O) 3.56 -16.7 -16.4 -16.4 -17.1 0.56", "O 86 (Ga2Zn) 3.69 4.87 4.67 4.31 4.82 0.34", "Ga 54 (5 O) 3.70 10.1 -16.3 -16.5 -17.1 0.77", "In 2 (5 O) 3.83 133 176 174 185 0.55", "In 8 (6 O) 3.88 -109 131 129 138 0.80", "Ga 19 (4 O) 3.94 -18.5 -14.5 14.7 -15.1 0.99"]}, "run_times": ["r²SCAN ground state, with core levels and field gradients, in VASP, 2 runs (174 atoms): 579 to 841 s each on 16 vCPUs (AMD EPYC, Intel Xeon).", "LAK ground state, with core levels and field gradients, in VASP (174 atoms): 915 s on 16 vCPUs (AMD EPYC).", "HSE06 ground state, with core levels and field gradients, in VASP (174 atoms): 2,613 s on 16 vCPUs (Intel Xeon)."]}